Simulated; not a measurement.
{"formula": "Ca2Co2Ge2C", "space_group": "C2/m", "property": "Bader charges", "method": {"name": "r²SCAN, with Bader's analysis of the density", "program": "our DFT code", "known_error": "In our tests on over 100 crystals, our DFT code's and VASP's mean charges of an element differed by 0.01 e in the median, and by about 0.3 e at most, in perchlorates, where our DFT code's match a calculation with all the electrons."}, "notes": ["A Bader charge is not an oxidation state: in a salt it's usually smaller, and in an alloy it also counts how the atoms share the space.", "Our own script averages the atoms' charges, and gives any maximum of the density on a bond between two like atoms of a non-metal or metalloid to those atoms.", "Electrons between the atoms, as in an electride, count as an atom's unless the density has a maximum there.", "The remaining notes are on the crystal's structure and ground state.", "r²SCAN puts the magnetic metals Cr, Fe and Co too low in energy beside many of their compounds, so one that has been made can seem unstable, most of all where that element is among its competing phases.", "r²SCAN can give a metal moments that are too large, or that the real one lacks, and can choose the wrong order."], "values": {"mean_charges_e": {"Ca": 1.39, "Co": -0.14, "Ge": -0.69, "C": -1.14}, "mean_basin_volumes_Å3": {"Ca": 13.2, "Co": 14.6, "Ge": 23.1, "C": 14.3}}, "structure": {"cell": {"a": 10.798, "b": 4.028, "c": 6.963, "beta": 130.09}, "sites": [["Ca", "4i", 0.4401, 0, 0.7052], ["Co", "4i", 0.191, 0, 0.0875], ["Ge", "4i", 0.1655, 0, 0.7237], ["C", "2a", 0, 0, 0]], "relaxed_in": "r²SCAN", "starting_structure": "a calculated one from the Alexandria database"}, "ground_state": {"method": "r²SCAN", "program": "our DFT code", "energy_above_hull_meV_per_atom": 39, "magnetic_order": "antiferromagnetic"}, "run_times": {"this_property": ["Our DFT code, r²SCAN single point with Bader charges (14 atoms, 378 k-points, spin-polarised): 42 s on 16 vCPUs (AMD EPYC)."]}}